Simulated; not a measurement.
{"molecule": "Hf(MeCp)2(OMe)", "what": "The cross section and rate for the ionisation of methoxobis(methylcyclopentadienyl)hafnium by electrons, with its polarisability, in the gas", "formula": "C13H17HfO", "ligands": {"MeCp": "methylcyclopentadienyl", "OMe": "methoxo"}, "about": "Each species is calculated as one molecule in vacuum, in its lowest form found. Molecules are chosen to fill series, and some have never been made.", "series": ["The ions of Hf(OMe)X2, in the gas", "The ions of Hf(MeCp)ₙ(OMe), in the gas"], "method": {"structure": "The lowest form found of the neutral, a doublet, from starts that the learned potential OrbMol-v2 proposed. It was relaxed in ωB97X-D3(BJ), in PySCF.", "cross_section": "The binary-encounter-Bethe (BEB) model of Kim and Rudd (Phys. Rev. A 50, 3954), a formula with no fitted constant, on the binding and kinetic energies of Hartree–Fock orbitals from PySCF 2.15.1. Those are in def2-TZVP. The level with the largest share (99%) of the orbital that ωB97X-D3(BJ)'s ion lacks is moved to ωB97M-V's vertical ionisation energy, as is any that lies above that, and the others keep Hartree–Fock's energies, which are often too deep. The rates depend strongly on those levels, so they're rougher than the peak. It's the total over all the ions that a collision gives, but leaves out excitation followed by autoionisation. Orbitals of like energies are listed together. Atoms beyond Ne have that basis uncontracted, and SBKJC core potentials, after Huo and Kim (Chem. Phys. Lett. 319, 576). Ionisation from those cores is left out.", "on_G₀W₀'s_levels": "The same sum, on ωB97X-D3(BJ)'s orbitals in that basis, with their binding energies from PySCF's G₀W₀ (density-fitted, by analytic continuation), and with no level moved. Each estimates a band of the photoelectron spectrum, without spin–orbit coupling, though beyond about 20 eV a real band often breaks up into satellites. Levels that DFT puts deeper than 40 eV only keep DFT's energies, and are marked so. A level's make-up is Löwdin's, in the free atoms' orbitals. Each spin has levels of its own, which only roughly stand for the ion's multiplets.", "dipole_and_polarisability": "ωB97M-V without its VV10 term, in PySCF, with all electrons in x2c-TZVPPall and diffuse functions. The polarisability is the electronic part alone, from the dipole in small static fields."}, "checks_against_measurements": ["On 1 measured peak cross section of a transition metal's compound, BEB on Hartree–Fock's levels is off by 0.30 Å² (2.0%), but that is too few to judge. BEB on G₀W₀'s levels is off by 9.7%.", "The rates, and the cross sections away from the peak, aren't checked.", "On 23 measured first photoelectron bands of transition metals' compounds (mostly closed shells), G₀W₀ is off by a mean of 0.25 eV (2.6%) and at most 0.7 eV, which passes the limit of 5% that was set beforehand. Their deeper levels aren't checked.", "On 16 measured polarisabilities (of hydrides, halides, three metallocenes and OsO4), ωB97M-V is off by a mean of 0.31 Å³ (3.6%), which passes the limit of 6% that was set beforehand, as do its trends. It had no case like this one, so this counts as unchecked."], "vertical_ionisation_energy_eV": {"ωB97M-V": 5.32, "PBE0-D3(BJ)": 5.35, "r²SCAN-D4": 5.44, "B2GP-PLYP-D3(BJ)": 5.28}, "Hartree–Fock_orbitals_[binding_eV,kinetic_eV,electrons]": [[6.1, 27.4, 1, "moved to the ionisation energy"], [8.2, 34.1, 2], [8.9, 29.0, 2], [9.2, 29.4, 3], [9.4, 29.1, 1], [11.2, 50.0, 2], [11.5, 48.9, 2], [13.4, 28.7, 2], [13.5, 35.3, 4], [14.0, 38.5, 4], [14.3, 28.0, 2], [14.7, 34.8, 6], [15.0, 34.2, 2], [15.5, 30.1, 6], [15.8, 31.1, 2], [16.2, 33.6, 4], [16.6, 36.1, 2], [18.4, 30.9, 4], [19.6, 32.9, 4], [20.3, 34.9, 4], [24.2, 41.2, 4], [24.5, 38.8, 2], [26.1, 40.9, 4], [27.6, 38.1, 4], [31.8, 38.8, 4], [34.7, 69.9, 2], [42.3, 44.0, 1], [43.8, 42.5, 5], [79.9, 33.0, 2], [305.6, 435.9, 26], [557.8, 794.4, 2]], "BEB_cross_section_Å²": {"8 eV": 0.86, "10 eV": 2.19, "12 eV": 4.12, "15 eV": 7.29, "20 eV": 14.5, "30 eV": 25.2, "50 eV": 34.1, "70 eV": 36.0, "100 eV": 35.0, "200 eV": 27.7, "500 eV": 16.2, "1000 eV": 9.85}, "its_peak": {"eV": 73, "Å²": 36.0}, "BEB_rate_coefficient_for_Maxwellian_electrons_m³_per_s": {"kT = 2 eV": {"value": 3e-15, "with_the_methods'_highest_and_lowest_ionisation_energies": [2.8e-15, 3e-15]}, "kT = 3 eV": {"value": 1.4e-14, "with_the_methods'_highest_and_lowest_ionisation_energies": [1.3e-14, 1.4e-14]}, "kT = 5 eV": {"value": 6.3e-14, "with_the_methods'_highest_and_lowest_ionisation_energies": [6.2e-14, 6.3e-14]}, "kT = 10 eV": {"value": 2.7e-13, "with_the_methods'_highest_and_lowest_ionisation_energies": [2.7e-13, 2.7e-13]}}, "on_G₀W₀'s_levels": {"G₀W₀_levels_[binding_eV,kinetic_eV,electrons,make-up]": [[5.2, 27.8, 1, "71% Hf 5d"], [8.0, 39.0, 2, "74% C 2p"], [8.6, 30.8, 2, "90% C 2p"], [8.9, 31.3, 3, "81% C 2p"], [9.0, 30.7, 1, "87% C 2p"], [9.9, 52.0, 2, "66% O 2p"], [10.2, 48.5, 2, "52% O 2p"], [12.2, 32.4, 1, "84% C 2p"], [12.3, 35.5, 5, "74% C 2p, 23% H 1s"], [12.6, 37.8, 4, "86% C 2p"], [13.2, 33.8, 6, "74% C 2p, 21% H 1s"], [13.5, 34.5, 4, "70% C 2p, 27% H 1s"], [14.3, 31.1, 6, "60% C 2p, 28% H 1s"], [14.5, 35.2, 2, "54% C 2p, 20% H 1s"], [14.9, 31.7, 4, "52% C 2p, 23% H 1s"], [14.9, 33.9, 2, "57% C 2p, 20% O 2p"], [16.5, 32.8, 4, "62% C 2p, 22% H 1s"], [17.5, 32.4, 4, "52% C 2p, 25% H 1s"], [17.9, 35.5, 4, "52% C 2p, 23% C 2s"], [21.2, 40.0, 4, "46% C 2s, 29% C 2p"], [21.3, 45.1, 2, "36% C 2s, 32% H 1s"], [22.2, 41.6, 4, "54% C 2s, 29% C 2p"], [23.7, 38.7, 4, "56% C 2s, 23% C 2p"], [26.7, 39.3, 4, "64% C 2s, 23% C 2p"], [29.3, 70.1, 2, "61% O 2s"], [38.4, 42.9, 2, "96% Hf 5p"], [39.0, 42.6, 3, "96% Hf 5p"], [40.0, 42.6, 1, "94% Hf 5p", "DFT's"], [71.8, 33.5, 2, "96% Hf 5s", "DFT's"], [279.6, 435.4, 26, "99% C 1s", "DFT's"], [521.8, 793.8, 2, "100% O 1s", "DFT's"]], "BEB_cross_section_Å²": {"8 eV": 0.911, "10 eV": 2.5, "12 eV": 4.74, "15 eV": 9.22, "20 eV": 18.0, "30 eV": 30.3, "50 eV": 39.8, "70 eV": 41.4, "100 eV": 39.9, "200 eV": 31.3, "500 eV": 18.2, "1000 eV": 11.0}, "its_peak": {"eV": 70, "Å²": 41.4}, "BEB_rate_coefficient_for_Maxwellian_electrons_m³_per_s": {"kT = 2 eV": 3.5e-15, "kT = 3 eV": 1.6e-14, "kT = 5 eV": 7.6e-14, "kT = 10 eV": 3.3e-13}, "agreement": "Its first level, at 5.23 eV, is 1% below ωB97M-V's vertical ionisation energy. Its peak is 15% above that on Hartree–Fock's levels, and its rate at kT = 3 eV is 20% above theirs."}, "in_ωB97M-V": {"dipole_moment_D": 0.59, "mean_polarisability_Å³": 27.4}, "atoms_in_ωB97X-D3(BJ)_Å": "Hf 0.000 0.000 0.000; C 0.805 2.238 -0.784; C 0.935 1.356 -1.881; C 0.177 1.429 -3.176; C 1.900 0.365 -1.524; C 2.391 0.682 -0.224; C 1.693 1.820 0.248; H 0.112 3.078 -0.729; H 0.734 2.016 -3.924; H 0.008 0.424 -3.592; H -0.806 1.899 -3.028; H 2.263 -0.430 -2.175; H 3.159 0.130 0.317; H 1.834 2.313 1.210; C 0.691 -2.217 0.866; C -0.729 -2.276 0.780; C -1.523 -3.177 -0.125; C -1.248 -1.332 1.695; C -0.165 -0.684 2.360; C 1.035 -1.260 1.860; H 1.386 -2.839 0.301; H -1.717 -4.146 0.363; H -2.493 -2.729 -0.382; H -0.981 -3.374 -1.062; H -2.307 -1.108 1.836; H -0.246 0.053 3.158; H 2.044 -1.004 2.180; C -3.085 0.075 -1.105; O -1.730 0.273 -0.878; H -3.609 1.040 -1.240; H -3.250 -0.527 -2.019; H -3.573 -0.453 -0.262", "run_times": ["ωB97X-D3(BJ) relaxations of a neutral species, with its vibrations, and its single points in four functionals and with spin–orbit coupling, and its ions at that structure, its Hartree–Fock orbitals and its dipole in small fields, in PySCF (32 atoms): 2,597 s on 32 vCPUs (AMD EPYC).", "ωB97X-D3(BJ) single points of a neutral and its cation, with the neutral's Hartree–Fock orbitals and G0W0 levels, in PySCF (32 atoms): 1,465 s on 32 vCPUs (Intel Xeon)."]}